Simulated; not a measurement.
{"formula": "NaPO3", "space_group": "P-1", "property": "orbital make-up of the electronic states", "method": {"name": "r²SCAN, with Löwdin's projections of the states", "program": "our DFT code", "known_error": "In our tests on 61 crystals, our DFT code and VASP agreed within 0.05 eV on a centre and 1 point on a share nine times in ten, but another choice of orbitals often changes a share by 10 to 60% of itself, and typically moves a centre by 0.1 eV, or by 0.3 for an early metal's d and 0.7 for a metal's p."}, "notes": ["Our DFT code projects the states on free atoms' orbitals, made orthogonal by Löwdin's method, and our own script averages over energy, so counts and shares are approximate.", "A shell's centre is the mean energy of the middle 80% of its filled states, over all its element's atoms, and its marks are the means around their 10% and 90% points. Its count includes its share of the bonds, so a formally empty shell has one too.", "Energies are from the valence-band top, and states are counted down to −12 eV. A shell may have gaps between its marks, so its centre is a mean and needn't be a level. Weight in a distant band can pull a mark far out, and the centre too.", "The shares of the highest filled and the lowest empty state are means over any states that are degenerate with them. Those within 0.3 eV can differ, since a flatter band nearby can outweigh that state.", "The remaining notes are on the crystal's structure and ground state.", "The gap in r²SCAN is typically 20 to 30% too narrow, by our tests."], "caution": "Some of these results are doubtful; see the notes after them.", "values": {"filled_shells": {"P 3p": {"electrons_per_atom": 1.2, "centre_eV": -5.3, "lower_mark_eV": -10.0, "upper_mark_eV": -1.7}, "O 2p": {"electrons_per_atom": 5.1, "centre_eV": -2.56, "lower_mark_eV": -6.7, "upper_mark_eV": -0.4}}, "shares_within_0.3_eV_of_the_valence_band_top_percent": {"O 2p": 98, "P 3p": 1, "the rest": 2}, "shares_within_0.3_eV_of_the_conduction_band_bottom_percent": {"O 2p": 4, "P 3p": 1, "the rest": 95}, "shares_of_the_highest_filled_state_percent": {"O 2p": 98, "the rest": 1}, "shares_of_the_lowest_empty_state_percent": {"O 2p": 2, "P 3p": 1, "the rest": 97}}, "structure": {"cell": {"a": 7.017, "b": 7.066, "c": 7.832, "alpha": 93.61, "beta": 103.12, "gamma": 90.01}, "sites": [["Na", "2i", 0.0551, 0.2516, 0.2799], ["Na", "2i", 0.256, 0.4769, 0.0148], ["Na", "2i", 0.4215, 0.7434, 0.7017], ["P", "2i", 0.0405, 0.7369, 0.3187], ["P", "2i", 0.2806, 0.9461, 0.1162], ["P", "2i", 0.3792, 0.2644, 0.6784], ["O", "2i", 0.0431, 0.5623, 0.2016], ["O", "2i", 0.1271, 0.7334, 0.5099], ["O", "2i", 0.132, 0.9133, 0.2424], ["O", "2i", 0.1772, 0.1839, 0.7105], ["O", "2i", 0.2424, 0.8062, 0.962], ["O", "2i", 0.2755, 0.1541, 0.0956], ["O", "2i", 0.3658, 0.2694, 0.4873], ["O", "2i", 0.4415, 0.4381, 0.7968], ["O", "2i", 0.4893, 0.9124, 0.247]], "relaxed_in": "r²SCAN", "starting_structure": "a calculated one from the Materials Project"}, "ground_state": {"method": "r²SCAN", "program": "our DFT code", "energy_above_hull_meV_per_atom": 0, "magnetic_order": "none"}, "notes_on_the_results": {"notes": ["What a shell has below the lowest energy that is counted, as in the 2s bands of N, O and F, is left out, so its count can be short. That limit may run through a band here, so the marks and centres of P 3p may depend on it.", "The rest of the states lies in shells that aren't named, such as most elements' outer s, or in no orbital, as between the atoms. At the conduction-band bottom it is so large that the named shells are a poor description. Most metals' empty p shells aren't projected on, so their neighbours' counts and shares take in part of that weight."]}, "run_times": {"this_property": ["Our DFT code, r²SCAN single point with density of states (30 atoms, 4×4×4 k-mesh, 8×8×8 k-mesh for the density of states): 69 s on 16 vCPUs (AMD EPYC)."]}}